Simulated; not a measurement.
{"formula": "MgZnRhO4", "space_group": "Imma", "property": "relaxed structure and formation energy", "method": {"name": "r²SCAN", "program": "dft", "known_error": "On oxides and halides in our tests, it missed measured formation enthalpies by 0.07 eV per atom and volumes by 1% on average. Its competing phases and elements may have used any of our builds. Put on one zero, their energies agreed within 0.13 meV per atom in nine of ten, but about one magnetic run in fifty ended in another state."}, "notes": ["A learned potential took the relaxation's first steps, and DFT finished it. No distortion of lower symmetry was looked for, except any that an order of spins or orbitals brings, so the crystal may be unstable against one.", "The hull is built from a list of measured and predicted phases of these elements, in the same method. Most of those were relaxed by a learned potential and then loosely by DFT, which in a few left the potential's cell as it was.", "In our tests the cohesive energies of 22 transition metals missed by 0.4 eV per atom on average, and a compound carries its elements' errors in proportion.", "A label such as O1 counts that element's sites, in the structure's order.", "The formation energy is relative to hcp Mg, hcp Zn, fcc Rh and O₂ molecules.", "Our list of phases has no other structure of this formula, so none was compared.", "Without a U, r²SCAN can turn an insulating oxide or halide with moments into a metal.", "The calculation leaves out spin–orbit coupling, which is strong on Rh, and can change or remove the moments, and with them the order and any gap.", "r²SCAN can give a metal moments that are too large, or that the real one lacks, and can choose the wrong order."], "caution": "Some of these results are doubtful; see the notes after them.", "structure": {"cell": {"a": 5.886, "b": 6.082, "c": 8.403}, "sites": [["Mg", "4c", 0.25, 0.25, 0.25], ["Zn", "4e", 0, 0.25, 0.6413], ["Rh", "4a", 0, 0, 0], ["O", "8h", 0, 0.0172, 0.2339], ["O", "8i", 0.2278, 0.25, 0.0025]], "relaxed_in": "r²SCAN", "before_relaxation": {"source": "a calculated one from the Alexandria database", "space_group": "Imma", "cell": {"a": 5.984, "b": 6.159, "c": 8.518}, "sites": [["Mg", "4c", 0.25, 0.25, 0.25], ["Zn", "4e", 0, 0.25, 0.642], ["Rh", "4a", 0, 0, 0], ["O", "8h", 0, 0.0195, 0.2355], ["O", "8i", 0.2261, 0.25, 0.0015]]}}, "values": {"formation_energy_eV_per_atom": -1.712, "energy_above_hull_meV_per_atom": 15, "cohesive_energy_eV_per_atom": 4.57, "band_gap_eV": 0.0, "states_at_fermi_level_per_eV_per_atom": 0.13, "unenhanced_sommerfeld_coefficient_mJ_per_K2_per_mol_of_atoms": 0.31, "density_g_per_cm3": 5.67, "volume_Å3_per_atom": 10.74, "magnetic_order": "antiferromagnetic", "kind_of_order_is_decided_in_this_method": false, "net_moment_μB_per_formula_unit": 0.0, "dimensions_of_bonding": 3, "is_polar": false, "nearest_neighbours_Å": {"Zn–O": 1.93, "Rh–O": 1.97, "Mg–O": 2.05}, "neighbours": {"Mg": "6 O (4 at 2.05 and 2 at 2.08 Å) [MgO₆ octahedron, angles 84 to 96°]", "Zn": "4 O (2 at 1.93 and 2 at 2.01 Å) [ZnO₄ tetrahedron, angles 106 to 114°]", "Rh": "6 O (2 at 1.97 and 4 at 2.03 Å) [RhO₆ octahedron, angles 83 to 97°]", "O1": "1 Zn at 1.93 Å, 1 Rh at 1.97 Å and 2 Mg at 2.05 Å", "O2": "1 Zn at 2.01 Å, 2 Rh at 2.03 Å and 1 Mg at 2.08 Å"}, "shortest_distances_of_other_pairs_Å": {"Mg–Mg": 2.94, "Mg–Rh": 2.98, "Rh–Rh": 3.04, "Zn–Rh": 3.38, "Zn–Zn": 3.46, "Mg–Zn": 3.5}, "lowest_mixture_of_other_formulas": [{"formula": "RhO2", "space_group": "P4_2/mnm", "share_of_atoms": 0.429, "formation_energy_eV_per_atom": -0.956, "structure_is_from": "the Materials Project"}, {"formula": "MgO", "space_group": "Fm-3m", "share_of_atoms": 0.286, "formation_energy_eV_per_atom": -2.973, "structure_is_from": "the Materials Project"}, {"formula": "ZnO", "space_group": "P6_3mc", "share_of_atoms": 0.286, "formation_energy_eV_per_atom": -1.636, "structure_is_from": "the Materials Project"}], "energy_above_that_mixture_meV_per_atom": 15}, "notes_on_the_results": {"notes": ["The states at the Fermi level are averaged over about 0.1 eV. Its bands overlap so little that this average may be what gives it most of them, so they and the Sommerfeld coefficient are only rough.", "Through its 6 O, Mg shares edges with 2 Mg and 4 Rh, and corners with 6 Zn. Through its 4 O, Zn shares corners with 6 Mg and 6 Rh. Through its 6 O, Rh shares edges with 4 Mg and 2 Rh, and corners with 6 Zn.", "The magnetic order is undecided, since the lowest states are too close to rank with confidence.", "Any gap is under 0.05 eV, as the valence and conduction bands touch or nearly do. They are at most 0.02 eV apart."]}, "run_times": {"relaxation_and_ground_state": ["The learned potential PET-MAD, first guess at the structure, which DFT may not use (14 atoms): 11 s on 4 vCPUs (AMD EPYC).", "r²SCAN single point, 6 runs (14 atoms): from 8 s (192 k-points, light settings) to 19 s (192 k-points, spin-polarised, light settings) on 4 vCPUs (AMD EPYC), summing to 88 s.", "r²SCAN single point, 11 runs (spin-polarised): from 7 s (14 atoms, 192 k-points, light settings) to 57 s (28 atoms, 288 k-points) on 16 vCPUs (AMD EPYC), summing to 4.2 min.", "r²SCAN relaxation, 3 runs (spin-polarised): from 28 s (14 atoms, 288 k-points, 5 steps) to 72 s (28 atoms, 147 k-points, 7 steps) on 16 vCPUs (AMD EPYC), summing to 2.2 min.", "r²SCAN single point with band energies, 3 runs (14 atoms, 576 k-points, spin-polarised): from 21 s (bands at 21 k-points) to 38 s (bands at 400 k-points) on 16 vCPUs (AMD EPYC), summing to 81 s.", "Together these used 2.2 vCPU-hours."]}}